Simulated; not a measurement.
{"formula": "Na3LiRu2O6", "space_group": "C2/m", "property": "Mössbauer parameters", "of": {"nucleus": "99Ru"}, "method": {"name": "r²SCAN", "program": "dft", "known_error": "In our tests its isomer shifts missed 11 measured ones by 0.06 mm/s on average, of a range of 1.9."}, "notes": ["The parameters are for atoms at rest. Velocities are for the γ ray of 89.4 keV. The coupling is eQVzz, for the excited level's tabulated quadrupole moment Q of +231 mb (Stone, IAEA, INDC(NDS)-0833, 2021).", "The hyperfine field rests on the calculated magnetic order, leaves out its orbital and dipolar parts, which can be as large, and isn't given as a value. In our tests on two oxides, with parallel spins, it was 0.9 and 2.9 times the measured one.", "The isomer shift is against Ru metal, from the density at the nucleus by a straight line that is fitted to the measured shifts of 11 sites. Four of those are complex ions, which we calculated in salts of our own choice. We haven't compared this nucleus's calculated couplings with measured ones.", "The gradients are those of the magnetic state, whose order, uneven filling of the orbitals or slight distortion can give a site a gradient or an asymmetry that the structure's symmetry forbids.", "The gradient at Ru depends on how its open d shell is filled, which spin–orbit coupling, left out here, can change. In our tests on four salts of Fe with nearly degenerate d orbitals, the splittings were mostly 1.6 to 3 times too large.", "The remaining notes are on the crystal's structure and ground state.", "r²SCAN can choose the wrong magnetic order, or give one to a crystal that really has none."], "caution": "The crystal's structure or ground state is in some doubt; see the notes after the results.", "structure": {"cell": {"a": 5.339, "b": 9.101, "c": 5.534, "beta": 108.8}, "sites": [["Na", "2a", 0, 0, 0], ["Na", "4g", 0, 0.3403, 0], ["Li", "2d", 0, 0.5, 0.5], ["Ru", "4h", 0, 0.1683, 0.5], ["O", "4i", 0.215, 0, 0.7034], ["O", "8j", 0.2416, 0.3223, 0.7045]], "relaxed_in": "r²SCAN", "starting_structure": "a calculated one from the Open Quantum Materials Database"}, "values": {"sites": {"Ru": {"isomer_shift_mm_per_s": -0.28, "quadrupole_coupling_mm_per_s": 0.77, "Vzz_1e21_V_per_m2": 10.0, "asymmetry": 0.04, "Vzz_axis": "towards a neighbouring O", "contact_hyperfine_field_T": null}}}, "ground_state": {"method": "r²SCAN", "program": "dft", "energy_above_hull_meV_per_atom": 0, "magnetic_order": "antiferromagnetic"}, "notes_on_the_results": {"notes": ["At Ru the calculation gives a contact hyperfine field of size 28.0 T.", "By Löwdin's projections, Ru's d orbitals hold 6.26 electrons, and dxy + dx²−y² − (dxz + dyz)/2 − dz² is +0.51, with z along the axis of Vzz. These counts move charge from anions to cations, so they compare only between sites with like neighbours, and to about 0.03 electron. A positive imbalance makes Vzz more positive, but uneven p orbitals, which aren't counted, often outweigh it.", "The remaining notes are on the crystal's structure and ground state.", "In its magnetic order, a distortion strains the crystal by up to 1.4% and shifts atoms by up to 0.04 Å, which is averaged out in the structure that is given.", "Without a U, the gap in r²SCAN of a compound with moments on an open d shell can be several times too narrow.", "The ground state leaves out spin–orbit coupling, which is strong on Ru, and can change or remove the moments, and with them the order and any gap."]}, "run_times": {"this_property": ["r²SCAN single point with electric field gradients (24 atoms, 144 k-points, spin-polarised): 19 s on 16 vCPUs (AMD EPYC).", "r²SCAN single point (24 atoms, 144 k-points, spin-polarised): 28 s on 16 vCPUs (AMD EPYC).", "Together these used 13 vCPU-minutes."]}}